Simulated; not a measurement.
{"formula": "SrTiTaIr2", "space_group": "I-4m2", "property": "Mössbauer parameters", "of": {"nucleus": "193Ir"}, "method": {"name": "r²SCAN", "program": "dft", "known_error": "These runs use's own PAW data, which differ from the ground state's."}, "notes": ["Spin–orbit coupling is left out, which can move the gradients at and beside Ta and Ir. In our tests it moved some heavy elements' by next to nothing, and Bi's in Bi₂Se₃ by over half."], "structure": {"cell": {"a": 4.4, "c": 10.704}, "sites": [["Sr", "2a", 0, 0, 0], ["Ti", "2c", 0, 0.5, 0.25], ["Ta", "2d", 0, 0.5, 0.75], ["Ir", "4e", 0, 0, 0.3754]], "relaxed_in": "r²SCAN", "starting_structure": "a calculated one from the Alexandria database"}, "values": {"sites": {"Ir": {"isomer_shift_mm_per_s": 2.85, "quadrupole_splitting_mm_per_s": -4.06, "Vzz_1e21_V_per_m2": -26.1, "asymmetry": 0.25, "Vzz_axis": "along c (towards a neighbouring Ir)"}}}, "ground_state": {"method": "r²SCAN", "program": "dft", "energy_above_hull_meV_per_atom": 20, "magnetic_order": "none"}, "notes_on_the_results": {"notes": ["The parameters are for atoms at rest. Velocities are for the γ ray of 73 keV. The splitting has the sign of eQVzz, for the ground level's tabulated quadrupole moment Q of +751 mb (Stone, IAEA, INDC(NDS)-0833, 2021).", "By Löwdin's projections in the DFT code, Ir's d orbitals hold 7.97 electrons, and dxy + dx²−y² − (dxz + dyz)/2 − dz² is +0.01, with z along the axis of Vzz. These counts move charge from anions to cations, so they compare only between sites with like neighbours, and to about 0.03 electron. A positive imbalance makes Vzz more positive, but uneven p orbitals, which aren't counted, often outweigh it.", "The isomer shift is against Ir metal, from the density at the nucleus by a straight line that is fitted to the measured shifts of 7 sites. So few sites make the known error itself unsure, and five of them are complex ions, which we calculated in salts of our own choice."]}, "run_times": {"this_property": ["r²SCAN single point with electric field gradients (5 atoms, 4,000 k-points): 3.6 min on 4 vCPUs (Intel Xeon).", "r²SCAN single point with electric field gradients on a coarser k-mesh as a check (5 atoms, 1,944 k-points): 31 s on 4 vCPUs (Intel Xeon).", "r²SCAN single point (5 atoms, 864 k-points): 16 s on 4 vCPUs (AMD EPYC).", "Together these used 17 vCPU-minutes."]}}